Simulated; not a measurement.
{"formula": "Ag3TaTe4", "space_group": "P-43m", "property": "Seebeck coefficient against doping and temperature", "of": {"carriers": "holes"}, "method": {"name": "Boltzmann equation at a constant relaxation time, on r²SCAN's bands with spin–orbit coupling and without rVV10", "program": "The DFT code and BoltzTraP2 26.3.1", "known_error": "In our only tests with gaps over 1 eV in r²SCAN, on three oxides and TiCoSb, whose gaps reach 2.2 eV, it fell short of all 14 measured coefficients, typically by a third."}, "notes": ["BoltzTraP2 interpolated the bands from 225 k-points that symmetry leaves distinct, and misses further points near the edges by about 2 meV.", "Each mass is that of one parabolic band with as many holes and the same conductivity or Seebeck coefficient.", "While one sign of carrier conducts, the coefficient depends on how the relaxation time changes with energy, and not on its length. The second set of values has scattering in proportion to the density of states, which in doped crystals missed measurements by more, nearly always falling short, and sometimes had the wrong sign.", "Doping only moves the Fermi level in the static crystal's bands, which is crude at 10²¹ per cm³. Phonon drag and polarons are left out, and whether the crystal can be so doped or so heated isn't calculated.", "The remaining notes are on the crystal's structure and ground state.", "r²SCAN+rVV10 puts Cu's and Ag's filled d levels too high, so such a compound's gap is typically 0.6 to 1.1 eV too narrow, and can close.", "With spin–orbit coupling a gap in r²SCAN+rVV10 is usually too narrow, so it needn't be nearer the real one than the gap without."], "structure": {"cell": {"a": 6.352}, "sites": [["Ag", "3c", 0, 0.5, 0.5], ["Ta", "1b", 0.5, 0.5, 0.5], ["Te", "4e", 0.2548, 0.2548, 0.2548]], "relaxed_in": "r²SCAN+rVV10", "starting_structure": "a calculated one, made by putting other elements into a structure from the Materials Project or the Crystallography Open Database and relaxing it with the learned potential PET-OMat"}, "values": {"net_doping_per_cm3": [1e+18, 1e+19, 1e+20, 1e+21], "seebeck_coefficient_microvolt_per_K": {"300 K": [475, 280, 118, 43], "600 K": [585, 388, 206, 77], "900 K": [649, 454, 264, 105]}, "seebeck_coefficient_with_scattering_by_density_of_states_microvolt_per_K": {"300 K": [413, 221, 64, 13], "600 K": [506, 310, 128, 23], "900 K": [566, 369, 180, 38]}, "conductivity_over_relaxation_time_1e18_per_ohm_m_s": {"300 K": [0.051, 0.51, 4.7, 35], "600 K": [0.045, 0.45, 4.3, 32], "900 K": [0.039, 0.39, 3.7, 29]}, "undoped_seebeck_coefficient_microvolt_per_K": {"900 K": 411}, "undoped_seebeck_coefficient_with_scattering_by_density_of_states_microvolt_per_K": {"900 K": 661}, "undoped_conductivity_over_relaxation_time_1e18_per_ohm_m_s": {"900 K": 0.0032}, "undoped_carriers_of_each_sign_per_cm3": {"900 K": 6.2e+16}, "fermi_level_below_the_valence_band_top_eV": {"300 K": [-0.08, -0.01, 0.08, 0.28], "600 K": [-0.22, -0.1, 0.04, 0.27], "900 K": [-0.39, -0.21, -0.02, 0.24]}, "conductivity_mass_in_electron_masses": {"300 K": [0.55, 0.55, 0.59, 0.81], "600 K": [0.62, 0.62, 0.66, 0.87], "900 K": [0.72, 0.73, 0.75, 0.98]}, "seebeck_mass_in_electron_masses": {"300 K": [0.86, 0.87, 0.95, 1.5], "600 K": [1.0, 1.0, 1.1, 1.3], "900 K": [1.1, 1.1, 1.2, 1.3]}, "highest_power_factor_over_relaxation_time_1e10_W_per_m_K2_s": {"300 K": 7.4, "600 K": 23, "900 K": 36}, "doping_at_that_power_factor_per_cm3": {"300 K": 6e+20, "600 K": 4e+20, "900 K": 5e+20}, "seebeck_coefficient_at_that_power_factor_microvolt_per_K": {"300 K": 56, "600 K": 118, "900 K": 150}, "with_a_coefficient_of_at_least_100_microvolt_per_K": {"highest_power_factor_over_relaxation_time_1e10_W_per_m_K2_s": {"300 K": 6.7}, "doping_at_that_power_factor_per_cm3": {"300 K": 1e+20}, "seebeck_coefficient_at_that_power_factor_microvolt_per_K": {"300 K": 102}}, "gap_of_these_bands_eV": 1.33}, "ground_state": {"method": "r²SCAN+rVV10", "program": "dft", "energy_above_hull_meV_per_atom": 0, "magnetic_order": "none"}, "notes_on_the_results": {"notes": ["The bands have a gap of 1.33 eV, against a gap of 1.45 eV without spin–orbit coupling.", "Within 0.3 eV of their top, the valence bands have maxima at R (one valley, shared by 2 bands). Valleys with a barrier of under 15 meV between them count as one.", "The undoped values hang on the gap, and the coefficient above all on the assumption that electrons and holes have the same relaxation time. At 900 K they hold only for a perfect crystal, since a real one's defects can outnumber so few carriers. At 300 and 600 K the gap is too wide for the sums to give them.", "The highest power factor is sought among the dopings of 10¹⁷ to 10²¹ per cm³ that give the coefficient the carriers' own sign, and leave the Fermi level within 0.5 eV of the gap. At 300 K its coefficient is under 100 μV/K in size, so the carriers' own conduction of heat would leave a poor thermoelectric.", "The remaining notes are on the crystal's structure and ground state.", "The crystal's relaxation began in space group Cmm2 with 8 atoms in the primitive cell, and ended within 0.03 Å of the higher symmetry of space group P-43m."]}, "run_times": {"this_property": ["r²SCAN single point, 2 runs (8 atoms): 12 s (32 k-points) and 28 s (144 k-points) on 4 vCPUs (AMD EPYC).", "r²SCAN single point with band energies, 3 runs (8 atoms, 32 k-points): from 12 s (bands at 8 k-points) to 36 s (bands at 65 k-points) on 4 vCPUs (AMD EPYC), summing to 82 s.", "r²SCAN+SOC single point with band energies, 3 runs (8 atoms, 32 k-points): from 20 s (bands at 34 k-points) to 45 s (bands at 156 k-points) on 16 vCPUs (AMD EPYC), summing to 85 s.", "BoltzTraP2, band interpolation and Boltzmann transport (8 atoms, 18 bands, 225 irreducible k-points): 5 s on 4 vCPUs (Intel Xeon).", "BoltzTraP2, band interpolation and search for valleys (8 atoms, 18 bands, 225 irreducible k-points): 2 s on 4 vCPUs (Intel Xeon).", "Together these used 31 vCPU-minutes."]}}